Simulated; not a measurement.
{"formula": "CaLaSi4", "space_group": "I-4m2", "property": "plasma frequency and Fermi velocity", "method": {"name": "r²SCAN", "program": "The DFT code and BoltzTraP2 26.3.1", "known_error": "In our tests on 28 metals, its plasma frequencies missed the measured ones by 13% in the median and were mostly too high, most of all in the magnets Fe and FeSn, at 1.7 and 2.6 times the measured."}, "notes": ["BoltzTraP2 interpolated the bands from 161 irreducible k-points. The sums over the Fermi surface are at 300 K, without spin–orbit coupling. The plasma frequency is Drude's, unscreened. All electrons are taken to have one mean free path λ, which isn't calculated. Correlations that make electrons heavier are left out."], "structure": {"cell": {"a": 4.37, "c": 13.42}, "sites": [["Ca", "2a", 0, 0, 0], ["La", "2c", 0, 0.5, 0.25], ["Si", "4e", 0, 0, 0.4142], ["Si", "4f", 0, 0.5, 0.6641]], "relaxed_in": "r²SCAN", "starting_structure": "a calculated one from the Materials Project"}, "values": {"plasma_frequency_eV": 4.13, "rms_fermi_velocity_1e5_m_per_s": 6.75, "resistivity_times_mean_free_path_1e-16_ohm_m2": 21.6, "lowest_plasma_frequency_eV": 2.5, "highest_plasma_frequency_eV": 4.74, "resistivity_times_mean_free_path_along_best_axis_1e-16_ohm_m2": 17.9, "resistivity_times_mean_free_path_along_worst_axis_1e-16_ohm_m2": 36.8}, "ground_state": {"method": "r²SCAN", "program": "dft", "energy_above_hull_meV_per_atom": 0, "magnetic_order": "none"}, "notes_on_the_results": {"notes": ["The plasma frequency is 4.74 eV in the ab plane and 2.50 along c, with a root mean square of 4.13. On their own k-mesh, these sums have 0.31 states per eV and atom at the Fermi level.", "The resistivity times λ is 17.9 × 10⁻¹⁶ Ω m² in the ab plane and 36.8 along c, with a harmonic mean of 21.6."]}, "run_times": {"this_property": ["r²SCAN single point with band energies, 2 runs (6 atoms, 400 k-points): 17 s (bands at 65 k-points) and 22 s (bands at 161 k-points) on 4 vCPUs (AMD EPYC).", "r²SCAN single point with band energies (6 atoms, 400 k-points, bands at 320 k-points): 12 s on 16 vCPUs (AMD EPYC).", "BoltzTraP2, band interpolation and Boltzmann transport, 2 runs (6 atoms, 3 bands): 10 s (65 irreducible k-points) and 12 s (161 irreducible k-points) on 4 vCPUs (AMD EPYC).", "Together these used 7.3 vCPU-minutes."]}}